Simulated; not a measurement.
{"reaction": "[Sn(NEtMe)2]2 → 2 Sn(NEtMe)2", "what": "Splitting the dimer of bis(ethylmethylamido)tin, in the gas", "ligands": {"NEtMe": "ethylmethylamido"}, "about": "Each species is calculated as one uncharged molecule in vacuum, in its lowest form found, whatever its form in a real solid, liquid or vapour. Molecules are chosen to fill series, and some have never been made.", "series": ["Splitting the dimer of M(NEtMe)2, in the gas", "Splitting the dimer of SnZ2, in the gas"], "method": {"program": "The DFT code, in Gaussian basis sets, with all electrons and scalar relativity (X2C).", "structures": "Shapes, conformers and spins were searched with the learned potential OrbMol-v2. The lowest few of each spin were then relaxed in PBE0-D3(BJ), which also gave the harmonic vibrations. That used x2c-TZVPPall on C and H, and the energies' basis on other atoms.", "energies": "Single points on those structures, each with a search for lower electronic states, in x2c-TZVPPall (quadruple zeta from K on) with added diffuse functions, and with no counterpoise correction. Open shells are unrestricted, and so is a singlet where that lowers it. Each species has the spin that is lowest in ωB97M-V, which is the main method. ωB97M(2) is a double hybrid.", "thermal_terms": "An ideal gas at 1 bar, of rigid rotors with PBE0-D3(BJ)'s unscaled harmonic vibrations. The entropy of modes under about 100 cm⁻¹ is damped by Grimme's formula. Only one conformer counts, so entropies and free energies of floppy molecules are rough. All the methods share these terms, and the spin–orbit shift.", "charges_and_bond_orders": "Intrinsic charges and spin populations come from the DFT code's own form of intrinsic atomic orbitals, and bond orders are Wiberg–Mayer indices in similar orbitals.", "spin_orbit_coupling": "Its shift is that of self-consistent two-component PBE0, in a triple-zeta basis with spin–orbit core potentials on heavy atoms. A light degenerate radical has its first-order lowering instead, and a free F, Cl or Br atom has its hydride's shift plus that lowering (an atom's from the DFT code's built-in PBE atom)."}, "check_against_measurements": "This reaction counts as unchecked, as the check had too few cases like it. On 20 measured enthalpies of splitting dimers (halides of Li, Na, K, Al, Ga, In, Sn and Fe, and Al2Me6), ωB97M-V is off by a mean of 5 kJ/mol (3.1%), and passes the marks that were set beforehand.", "check_of_the_search": "Of 139 random reactions that were searched again, with 2.5 times the effort and other random starts, 0 of 263 species and 2 of 32 saddles came out over 4 kJ/mol lower. The largest fall in a barrier was 41 kJ/mol (13%). The reaction enthalpies moved by a mean of 0.1 kJ/mol (0.04%). That leaves out 1 whose repeat hadn't ended.", "products_less_reactants": {"enthalpy_at_298_K_kJ_per_mol": {"ωB97M-V": 134.8, "PBE0-D3(BJ)": 122.0, "r²SCAN-D4": 116.9, "ωB97M(2)": 131.5}, "agreement": "The 4 values agree on its sign. They span 18 kJ/mol, or 13% of ωB97M-V's.", "its_parts_kJ_per_mol": {"ωB97M-V electronic energy": 141.1, "spin–orbit shift": -0.2, "PBE0-D3(BJ) zero-point energy": -5.9, "heating to 298 K": -0.1}, "PBE0-D3(BJ)_entropy_at_298_K_J_per_mol_K": 208, "ωB97M-V_Gibbs_energy_at_1_bar_kJ_per_mol": {"298 K": 73, "500 K": 30, "700 K": -11}, "D3(BJ)_dispersion's_part_of_PBE0's_value_kJ_per_mol": 43.9}, "ceilings_on_the_rate": {"method": "A rough ceiling, as no path was searched: the equilibrium constant, times the rate at which the two products would rejoin if every collision of hard spheres 5 Å across did so, and at most kT/h. A barrier to rejoining, a change of spin or the need to line up makes the real rate lower, perhaps by powers of ten. It's the forward rate alone, in the high-pressure limit, so a small molecule at a reactor's pressure can be far slower, and a surface far faster. The rates aren't checked against measurements, and an error of 10 kJ/mol changes one 8-fold at 300 °C. The methods share their entropies, whose error can be tenfold too, and isn't in the spread.", "200 °C": {"log10_of_the_rate_per_s": {"ωB97M-V": 5.3, "PBE0-D3(BJ)": 6.7, "r²SCAN-D4": 7.3, "ωB97M(2)": 5.7}, "spread_across_methods_in_powers_of_ten": 2.0, "in_ωB97M-V": {"set_by": "the products' parting", "ΔH_kJ_per_mol": 132, "log10_of_the_prefactor_of_exp(−ΔH/RT)_per_s": 19.9}}, "300 °C": {"log10_of_the_rate_per_s": {"ωB97M-V": 7.8, "PBE0-D3(BJ)": 9.0, "r²SCAN-D4": 9.5, "ωB97M(2)": 8.2}, "spread_across_methods_in_powers_of_ten": 1.6, "in_ωB97M-V": {"set_by": "the products' parting", "ΔH_kJ_per_mol": 130, "log10_of_the_prefactor_of_exp(−ΔH/RT)_per_s": 19.7}}, "400 °C": {"log10_of_the_rate_per_s": {"ωB97M-V": 9.6, "PBE0-D3(BJ)": 10.6, "r²SCAN-D4": 11.0, "ωB97M(2)": 9.9}, "spread_across_methods_in_powers_of_ten": 1.4, "in_ωB97M-V": {"set_by": "the products' parting", "ΔH_kJ_per_mol": 129, "log10_of_the_prefactor_of_exp(−ΔH/RT)_per_s": 19.6}}}, "species": [{"species": "[Sn(NEtMe)2]2", "name": "bis(ethylmethylamido)tin dimer", "formula": "C12H32N4Sn2", "spin": "singlet", "starts_relaxed": {"by the learned potential": 88, "by DFT, until clearly higher": 3}, "in_PBE0-D3(BJ)": {"bonds_to_the_centre": [{"ligand": "NEtMe", "count": 1, "binds": "bridging", "distances_Å": {"Sn–N": [2.275, 2.286]}, "sum_of_those_bonds'_orders": 1.08, "ligand's_intrinsic_charge_e": -0.26}, {"ligand": "NEtMe", "count": 2, "distances_Å": {"Sn–N": 2.068}, "bond_order": 0.88, "relaxed_force_constant_N_per_m": 237, "ligand's_intrinsic_charge_e": -0.39}, {"ligand": "NEtMe", "count": 1, "binds": "bridging", "distances_Å": {"Sn–N": [2.264, 2.277]}, "sum_of_those_bonds'_orders": 1.07, "ligand's_intrinsic_charge_e": -0.26}], "angles_degrees": {"N–Sn–N": [79, 99, 104]}, "distance_between_the_centres_Å": 3.449, "bond_order_between_the_centres": 0.03, "centre's_charge_e": {"intrinsic": 0.64, "Bader": 1.16}, "dipole_moment_D": 0.59, "highest_filled_level_eV": -5.56, "orbital_gap_eV": 4.92, "zero_point_energy_kJ_per_mol": 1160.9, "entropy_at_298_K_J_per_mol_K": 738, "strongest_harmonic_infrared_bands_[cm⁻¹,km/mol]": [[1024, 216], [2953, 456], [2990, 126], [3003, 123], [3115, 139]], "atoms_Å": "Sn 0.000 0.000 0.000; C 0.085 -1.691 3.312; C -1.191 -1.747 2.492; N -1.450 -0.569 1.657; C -1.687 0.599 2.504; H 0.240 -2.643 3.823; H 0.043 -0.914 4.075; H 0.950 -1.502 2.673; H -2.048 -1.898 3.166; H -1.170 -2.627 1.844; H -2.507 0.410 3.208; H -0.803 0.872 3.087; H -1.963 1.459 1.898; C 3.143 -1.576 -1.790; C 2.734 -1.062 -0.415; N 1.428 -1.495 0.029; C 1.394 -2.892 0.360; H 3.182 -2.667 -1.817; H 2.429 -1.247 -2.548; H 4.133 -1.204 -2.065; H 3.498 -1.364 0.320; H 2.754 0.035 -0.436; H 0.446 -3.173 0.814; H 1.536 -3.553 -0.508; H 2.183 -3.147 1.085; Sn -3.262 -1.064 0.354; C -0.837 -0.283 -3.450; C -1.956 -0.360 -2.425; N -1.610 -1.078 -1.195; C -1.309 -2.476 -1.490; H -1.163 0.299 -4.314; H 0.045 0.208 -3.031; H -0.538 -1.269 -3.809; H -2.268 0.649 -2.155; H -2.833 -0.839 -2.884; H -0.340 -2.597 -1.982; H -2.084 -2.914 -2.132; H -1.278 -3.063 -0.571; C -5.826 1.794 1.391; C -5.366 1.040 0.150; N -3.936 0.858 0.045; C -3.232 2.078 -0.236; H -5.409 2.802 1.430; H -5.514 1.266 2.295; H -6.914 1.888 1.406; H -5.742 1.562 -0.745; H -5.848 0.055 0.146; H -2.161 1.903 -0.359; H -3.335 2.832 0.558; H -3.593 2.548 -1.165"}}, {"species": "Sn(NEtMe)2", "name": "bis(ethylmethylamido)tin", "formula": "C6H16N2Sn", "spin": "singlet", "spins_tried": ["singlet", "triplet"], "starts_relaxed": {"by the learned potential": 38, "by DFT, until clearly higher": 6}, "in_PBE0-D3(BJ)": {"bonds_to_the_centre": [{"ligand": "NEtMe", "count": 2, "distances_Å": {"Sn–N": 2.044}, "bond_order": 0.98, "relaxed_force_constant_N_per_m": 270, "ligand's_intrinsic_charge_e": -0.33}], "angles_degrees": {"N–Sn–N": [99]}, "centre's_charge_e": {"intrinsic": 0.66, "Bader": 1.08}, "dipole_moment_D": 0.39, "highest_filled_level_eV": -5.7, "orbital_gap_eV": 4.24, "zero_point_energy_kJ_per_mol": 577.5, "entropy_at_298_K_J_per_mol_K": 473, "strongest_harmonic_infrared_bands_[cm⁻¹,km/mol]": [[1020, 162], [1233, 102], [2965, 200], [2974, 206], [3121, 155]], "atoms_Å": "Sn 0.000 0.000 0.000; C -3.721 -1.250 0.982; C -2.631 -0.287 1.433; N -1.292 -0.824 1.352; C -1.004 -1.822 2.349; H -3.561 -1.549 -0.055; H -3.734 -2.153 1.596; H -4.706 -0.783 1.059; H -2.841 0.033 2.466; H -2.685 0.618 0.814; H 0.065 -2.028 2.388; H -1.311 -1.470 3.344; H -1.518 -2.778 2.175; C 3.764 -1.430 0.394; C 2.656 -1.265 -0.637; N 1.331 -1.545 -0.134; C 1.081 -2.944 0.100; H 3.808 -2.453 0.771; H 3.597 -0.764 1.243; H 4.737 -1.196 -0.044; H 2.678 -0.235 -1.014; H 2.871 -1.914 -1.501; H 1.392 -3.540 -0.770; H 0.018 -3.123 0.258; H 1.617 -3.345 0.972"}}], "notes_on_the_results": {"remarks": ["The dimer is bridged by 2 NEtMe."]}, "run_times": ["search over shapes, conformers and spins, with the learned potential OrbMol-v2, 2 runs (25 to 50 atoms): 171 to 1,422 s each on 4 vCPUs (AMD EPYC).", "PBE0-D3(BJ) relaxations and vibrations, in the DFT code (50 atoms): 1,383 s on 32 vCPUs (AMD EPYC).", "single points in four functionals, with PBE0's charges and bond orders, in the DFT code (50 atoms): 374 s on 32 vCPUs (AMD EPYC).", "PBE0-D3(BJ) relaxations and vibrations, in the DFT code (25 atoms): 888 s on 8 vCPUs (AMD EPYC).", "single points in four functionals, with PBE0's charges and bond orders, in the DFT code (25 atoms): 252 s on 8 vCPUs (AMD EPYC).", "PBE0 single points without and with spin–orbit coupling, in the DFT code (50 atoms): 65 s on 16 vCPUs (AMD EPYC).", "PBE0 single points without and with spin–orbit coupling, in the DFT code (25 atoms): 22 s on 8 vCPUs (AMD EPYC)."]}